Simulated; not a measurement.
{"formula": "Ca2CoO4", "space_group": "Immm", "property": "a calculation that gave no result", "of": {"calculation": "the spins' linear response", "settings": {"transition": "Néel", "functional": "r2SCAN"}}, "method": {"name": "the spins' linear response, for the crystal as relaxed in r²SCAN+U (U = 2.3 eV on Co)", "program": "dft"}, "notes": ["The remaining notes are on the crystal's structure and ground state.", "r²SCAN+U can choose the wrong magnetic order, or give one to a crystal that really has none.", "With a U, an order of the d orbitals can distort a crystal far more than it really does."], "caution": "The crystal's structure or ground state is in some doubt; see the notes after the results.", "structure": {"cell": {"a": 3.671, "b": 3.715, "c": 11.67}, "sites": [["Ca", "4i", 0, 0, 0.3574], ["Co", "2a", 0, 0, 0], ["O", "2b", 0, 0.5, 0.5], ["O", "2d", 0.5, 0, 0.5], ["O", "4i", 0, 0, 0.1622]], "relaxed_in": "r²SCAN+U (U = 2.3 eV on Co)", "starting_structure": "a calculated one from the Alexandria database"}, "ground_state": {"method": "r²SCAN+U", "program": "dft", "energy_above_hull_meV_per_atom": 76, "magnetic_order": "antiferromagnetic", "kind_of_order_is_decided_in_this_method": false}, "notes_on_the_results": {"notes": ["The calculation in r²SCAN gave no ordering temperature. The response leaves out the U with which the crystal was relaxed. The response couldn't be completed, as happens where a moment dies on the finer mesh or the state is unstable, so there are no values.", "The remaining notes are on the crystal's structure and ground state.", "The crystal's structure is within 0.1 Å of space group I4/mmm.", "The crystal's relaxation began in space group I4/mmm with 7 atoms in the primitive cell, and didn't keep that symmetry.", "Another structure of this formula, one built by analogy with a form of Ca₂MnO₄, in space group I4_1/acd, lies 26 meV per atom below the crystal.", "The magnetic order is undecided, since the lowest states are too close to rank with confidence.", "The crystal comes out as a metal with its U, which suits insulators: a U favours moments, and an order of charges or orbitals that would open a gap can be missed."]}, "run_times": {"this_calculation": ["r²SCAN single point (14 atoms, 112 k-points, spin-polarised, light settings): 17 s on 16 vCPUs (AMD EPYC).", "r²SCAN single point with exchange couplings, stopped by an error (14 atoms, 624 k-points, spin-polarised): 72 min on 16 vCPUs (AMD EPYC).", "Together these used 19 vCPU-hours."]}}